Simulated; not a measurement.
{"series": "Wet etching by H₂SO₅, as an oxidant, with 3 further water molecules: M(OH) with three M′H₃ groups, one of which leaves", "what_changes": "the elements M and M′", "about": "These values are gathered from the members' own records, and the series may have further members that aren't given here. A pair of members is compared in the methods that have both. The methods disagree on it if two put it in opposite orders, each by more than any stated margin, and it's otherwise too close to tell if one is within that margin. Signs are counted likewise. A percentage is null where the mean size is within the margin. Agreement between methods doesn't show that they're right.", "quantities": [{"quantity": "the free-energy barrier at 25 °C, in kJ/mol, as the largest rise from the separate reactants, their complex or an intermediate", "methods_and_checks": ["Each cluster is a free molecule, whose name gives the bond that breaks after a dash, or as atoms 1 and 2 of its SMILES, and one step's rate isn't a film's etch rate. The functionals' values are def2-TZVPD single points by PySCF 2.15.1, in SMD water unless another continuum is named, on B3LYP-D4's structures, which a learned potential proposed, and with B3LYP-D4's vibrations. Any CCSD(T) is Psi4 1.11's DLPNO, with MP2's correction to the basis limit and ωB97M-V's solvation. The separate reactants are the cluster alone, and the etchant with its waters, each at 1 mol/L but for water, which is pure. Every method's barrier is along the path whose top is the lowest found by ωB97M-V, though it may start from a minimum beside that path, and every method's highest free energy is on that same path, which needn't be the lowest by the other methods. These calculations missed their check against measurements. ωB97M-V's barriers are 13 kJ/mol (17%) off on average for molecules in water, and order 49 of 53 clearly different pairs rightly, but its differences are about as far off as the measured ones are large. Against films' etch rates it's 27 kJ/mol (30%) off for Si, Ge and their compounds, and 44 (54%) too low for metals' oxides. It orders only 24 of 35 clear pairs of films rightly, and wrongly makes nitride faster than silica in dilute HF, and Ge slower than Si in H₂O₂.", "In our oxidations by peroxides, ωB97M-V is on average 14 kJ/mol (about 12% of the barrier) above CCSD(T) at 100 highest saddles whose O–O is over 1.7 Å, by up to 49, but on average level with it at 292 shorter ones. So a barrier with a long O–O is probably too high, and its choice between two mechanisms with unlike O–O lengths is unreliable.", "The products' complex is the lowest oxidised form that was found, which may lie further steps beyond the last saddle.", "The etchant's parts start together, and the cost of bringing them together from a dilute bath is left out."], "members": [{"member": "Si(SiH₃)₂(OH)–SiH₃", "note": "Oxidation in several steps. Its zero leaves out the coming together of HSO₅⁻ and H₃O⁺ from a dilute bath, whose free energy is +20 kJ/mol by ωB97M-V at 1 mol/L, from three waters round each.", "ωB97M-V": 92.2, "PBE0-D3(BJ)": 85.3, "LC-ωPBE-D3(BJ)": 105.8, "ωB97M-V in C-PCM": 99.2}, {"member": "Si(GeH₃)₂(OH)–GeH₃", "note": "Oxidation in several steps. Its zero leaves out the coming together of HSO₅⁻ and H₃O⁺ from a dilute bath, whose free energy is +20 kJ/mol by ωB97M-V at 1 mol/L, from three waters round each.", "ωB97M-V": 82.6, "PBE0-D3(BJ)": 81.1, "r²SCAN-D4": 78.5, "LC-ωPBE-D3(BJ)": 93.6, "ωB97M-V in C-PCM": 84.9}, {"member": "Ge(SiH₃)₂(OH)–SiH₃", "note": "Oxidation in one step. Its zero leaves out the coming together of HSO₅⁻ and H₃O⁺ from a dilute bath, whose free energy is +20 kJ/mol by ωB97M-V at 1 mol/L, from three waters round each.", "ωB97M-V": 77.3, "PBE0-D3(BJ)": 67.5, "r²SCAN-D4": 48.3, "LC-ωPBE-D3(BJ)": 93.5, "ωB97M-V in C-PCM": 83.3}, {"member": "Ge(GeH₃)₂(OH)–GeH₃", "note": "Oxidation in one step. Its zero leaves out the coming together of HSO₅⁻ and H₃O⁺ from a dilute bath, whose free energy is +20 kJ/mol by ωB97M-V at 1 mol/L, from three waters round each. Its record lists a doubt.", "ωB97M-V": 107.7, "PBE0-D3(BJ)": 84.5, "r²SCAN-D4": 53.7, "LC-ωPBE-D3(BJ)": 129.1, "ωB97M-V in C-PCM": 117.9}]}, {"quantity": "the path's highest free energy above the separate reactants at 25 °C, in kJ/mol", "methods_and_checks": ["Each cluster is a free molecule, whose name gives the bond that breaks after a dash, or as atoms 1 and 2 of its SMILES, and one step's rate isn't a film's etch rate. The functionals' values are def2-TZVPD single points by PySCF 2.15.1, in SMD water unless another continuum is named, on B3LYP-D4's structures, which a learned potential proposed, and with B3LYP-D4's vibrations. Any CCSD(T) is Psi4 1.11's DLPNO, with MP2's correction to the basis limit and ωB97M-V's solvation. The separate reactants are the cluster alone, and the etchant with its waters, each at 1 mol/L but for water, which is pure. Every method's barrier is along the path whose top is the lowest found by ωB97M-V, though it may start from a minimum beside that path, and every method's highest free energy is on that same path, which needn't be the lowest by the other methods. These calculations missed their check against measurements. ωB97M-V's barriers are 13 kJ/mol (17%) off on average for molecules in water, and order 49 of 53 clearly different pairs rightly, but its differences are about as far off as the measured ones are large. Against films' etch rates it's 27 kJ/mol (30%) off for Si, Ge and their compounds, and 44 (54%) too low for metals' oxides. It orders only 24 of 35 clear pairs of films rightly, and wrongly makes nitride faster than silica in dilute HF, and Ge slower than Si in H₂O₂.", "In our oxidations by peroxides, ωB97M-V is on average 14 kJ/mol (about 12% of the barrier) above CCSD(T) at 100 highest saddles whose O–O is over 1.7 Å, by up to 49, but on average level with it at 292 shorter ones. So a barrier with a long O–O is probably too high, and its choice between two mechanisms with unlike O–O lengths is unreliable.", "The products' complex is the lowest oxidised form that was found, which may lie further steps beyond the last saddle.", "The etchant's parts start together, and the cost of bringing them together from a dilute bath is left out."], "members": [{"member": "Si(SiH₃)₂(OH)–SiH₃", "ωB97M-V": 92.2, "PBE0-D3(BJ)": 85.3, "LC-ωPBE-D3(BJ)": 105.8, "ωB97M-V in C-PCM": 99.2}, {"member": "Si(GeH₃)₂(OH)–GeH₃", "ωB97M-V": 82.6, "PBE0-D3(BJ)": 81.1, "r²SCAN-D4": 78.5, "LC-ωPBE-D3(BJ)": 93.6, "ωB97M-V in C-PCM": 84.9}, {"member": "Ge(SiH₃)₂(OH)–SiH₃", "ωB97M-V": 77.3, "PBE0-D3(BJ)": 67.5, "r²SCAN-D4": 48.3, "LC-ωPBE-D3(BJ)": 93.5, "ωB97M-V in C-PCM": 83.3}, {"member": "Ge(GeH₃)₂(OH)–GeH₃", "ωB97M-V": 107.7, "PBE0-D3(BJ)": 84.5, "r²SCAN-D4": 53.7, "LC-ωPBE-D3(BJ)": 129.1, "ωB97M-V in C-PCM": 117.9}]}, {"quantity": "the free energy of the whole reaction with the neutral reagent, between separate molecules with no explicit water at 25 °C, in kJ/mol", "methods_and_checks": ["Each cluster is a free molecule, whose name gives the bond that breaks after a dash, or as atoms 1 and 2 of its SMILES, and one step's rate isn't a film's etch rate. The functionals' values are def2-TZVPD single points by PySCF 2.15.1, in SMD water unless another continuum is named, on B3LYP-D4's structures, which a learned potential proposed, and with B3LYP-D4's vibrations. Any CCSD(T) is Psi4 1.11's DLPNO, with MP2's correction to the basis limit and ωB97M-V's solvation. The separate reactants are the cluster alone, and the etchant with its waters, each at 1 mol/L but for water, which is pure.", "Against eight measured equilibria, ωB97M-V's net reactions are 28 kJ/mol (109%) too favourable for the four in which HF replaces a borate's OH, and 6 (47%) off on average for the rest."], "members": [{"member": "Si(SiH₃)₂(OH)–SiH₃", "ωB97M-V": -539.4, "PBE0-D3(BJ)": -511.4, "r²SCAN-D4": -518.2, "LC-ωPBE-D3(BJ)": -531.5, "CCSD(T)": -545.6, "ωB97M-V in C-PCM": -540.7}, {"member": "Si(GeH₃)₂(OH)–GeH₃", "ωB97M-V": -468.3, "PBE0-D3(BJ)": -445.3, "r²SCAN-D4": -449.5, "LC-ωPBE-D3(BJ)": -464.9, "CCSD(T)": -471.4, "ωB97M-V in C-PCM": -465.0}, {"member": "Ge(SiH₃)₂(OH)–SiH₃", "ωB97M-V": -462.9, "PBE0-D3(BJ)": -439.7, "r²SCAN-D4": -445.2, "LC-ωPBE-D3(BJ)": -458.7, "CCSD(T)": -466.7, "ωB97M-V in C-PCM": -462.1}, {"member": "Ge(GeH₃)₂(OH)–GeH₃", "ωB97M-V": -386.1, "PBE0-D3(BJ)": -368.3, "r²SCAN-D4": -371.7, "LC-ωPBE-D3(BJ)": -387.2, "CCSD(T)": -388.6, "ωB97M-V in C-PCM": -379.7}], "agreement": {"margin": 4.0, "all methods": {"on_each_member's_sign": {"agree": 4, "disagree": 0}, "on_each_pair's_order": {"agree": 5, "disagree": 0, "too_close_to_tell": 1}}, "PBE0-D3(BJ) against ωB97M-V": {"on_each_member's_sign": {"agree": 4, "disagree": 0}, "on_each_pair's_order": {"agree": 6, "disagree": 0}, "mean_difference": 23.0, "mean_absolute_difference_as_percent_of_the_mean_size": 5.0, "mean_absolute_difference_in_changes_between_members_as_percent_of_their_mean_size": 6.6}, "r²SCAN-D4 against ωB97M-V": {"on_each_member's_sign": {"agree": 4, "disagree": 0}, "on_each_pair's_order": {"agree": 6, "disagree": 0}, "mean_difference": 18.0, "mean_absolute_difference_as_percent_of_the_mean_size": 3.9, "mean_absolute_difference_in_changes_between_members_as_percent_of_their_mean_size": 4.6}, "LC-ωPBE-D3(BJ) against ωB97M-V": {"on_each_member's_sign": {"agree": 4, "disagree": 0}, "on_each_pair's_order": {"agree": 6, "disagree": 0}, "mean_difference": 3.6, "mean_absolute_difference_as_percent_of_the_mean_size": 0.9, "mean_absolute_difference_in_changes_between_members_as_percent_of_their_mean_size": 6.0}, "CCSD(T) against ωB97M-V": {"on_each_member's_sign": {"agree": 4, "disagree": 0}, "on_each_pair's_order": {"agree": 6, "disagree": 0}, "mean_difference": -3.9, "mean_absolute_difference_as_percent_of_the_mean_size": 0.8, "mean_absolute_difference_in_changes_between_members_as_percent_of_their_mean_size": 2.5}, "ωB97M-V in C-PCM against ωB97M-V": {"on_each_member's_sign": {"agree": 4, "disagree": 0}, "on_each_pair's_order": {"agree": 5, "disagree": 0, "too_close_to_tell": 1}, "mean_difference": 2.3, "mean_absolute_difference_as_percent_of_the_mean_size": 0.6, "mean_absolute_difference_in_changes_between_members_as_percent_of_their_mean_size": 5.5}}}]}